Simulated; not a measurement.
{"formula": "Ca10V3O12(PO4)3F2", "space_group": "P-6", "property": "piezoelectric response", "method": {"name": "r²SCAN, from the Berry phases and stresses of strained cells, the Born charges and the vibrations at Γ, at 0 K", "program": "dft", "known_error": "In our tests of r²SCAN on three crystals like wurtzite, d₃₃ was 2 to 20% from the measured one, and a soft crystal's coefficients, or those whose electrons' and atoms' parts largely cancel, can be much further off."}, "notes": ["The coefficients are the independent ones of one domain, in Voigt's notation, with x along a and y in the plane of a and b. e is for a held strain, and d for a free crystal. Both change sign in the inverted crystal.", "The remaining notes are on the crystal's structure and ground state.", "In our tests on thirteen oxides of pentavalent V, the gap in r²SCAN was from 13% narrower than the measured one to 30% wider, and more often wider."], "caution": "Some of these results are doubtful; see the notes after them.", "values": {"largest_longitudinal_e_C_per_m2": null, "largest_longitudinal_d_pC_per_N": null, "largest_shear_d_pC_per_N": null, "size_of_hydrostatic_d_pC_per_N": null, "largest_longitudinal_g_mV_m_per_N": null, "largest_thickness_coupling_k2_percent": null, "largest_shear_thickness_coupling_k2_percent": null, "largest_clamped_film_e31f_C_per_m2": null, "largest_harvesting_figure_GPa": null, "e_C_per_m2": null, "d_pC_per_N": null}, "structure": {"cell": {"a": 9.568, "c": 6.893}, "sites": [["Ca", "2g", 0, 0, 0.2507], ["Ca", "2h", "1/3", "2/3", 0.255], ["Ca", "3j", 0.4183, 0.0902, 0], ["Ca", "3k", 0.4203, 0.3217, 0.5], ["V", "3j", 0.0618, 0.6993, 0], ["P", "3k", 0.043, 0.3036, 0.5], ["O", "3j", 0.1826, 0.1577, 0], ["O", "3j", 0.1955, 0.4649, 0], ["O", "3k", 0.0731, 0.8657, 0.5], ["O", "3k", 0.1633, 0.4853, 0.5], ["O", "6l", -0.0023, 0.5746, 0.1947], ["O", "6l", 0.3185, 0.0682, 0.3204], ["F", "1e", "2/3", "1/3", 0], ["F", "1f", "2/3", "1/3", 0.5]], "relaxed_in": "r²SCAN", "starting_structure": "a calculated one from the Materials Project"}, "ground_state": {"method": "r²SCAN", "program": "dft", "energy_above_hull_meV_per_atom": 4, "magnetic_order": "none"}, "notes_on_the_results": {"notes": ["No reliable coefficients were found. With the atoms free, the lowest eigenvalue of the elastic constants, which counts a shear's constant twice, is −47.3 GPa. That rests on the vibration at 15 cm⁻¹, a small error in which would change it greatly, so the calculation can't tell whether the crystal is mechanically stable. The lowest eigenvalue belongs to the strain ε₄, with x along a and y in the plane of a and b. What the strained cells gave in r²SCAN follows. Those numbers are for a cell that is held in this shape, and don't count as results. Elastic constants, with the atoms free and no field: C₁₁ = 130, C₁₂ = 41.0, C₁₃ = 72.6, C₃₃ = 174 and C₄₄ = −23.6 GPa. Piezoelectric stress coefficients, with x along a and y in the plane of a and b: e₁₁ = −0.01 and e₂₂ = −0.16 C/m².", "The lowest vibration at Γ, at 15 cm⁻¹, is too near zero to tell whether the crystal would distort."]}, "run_times": {"this_property": ["r²SCAN DFPT Γ-point phonons, permittivity and Born charges with their ground state (42 atoms, 36 k-points, further k-points of its own for the field's response): 3.7 min on 16 vCPUs (Intel Xeon).", "r²SCAN single point with Berry-phase polarisation, 3 runs (42 atoms, 36 k-points): 54 s each on 4 vCPUs (Intel Xeon), summing to 2.7 min.", "r²SCAN single point with Berry-phase polarisation, 2 runs (42 atoms, 36 k-points): 35 to 40 s each on 16 vCPUs (Intel Xeon).", "Together these used 91 vCPU-minutes."]}}